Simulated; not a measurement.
{"formula": "SrNbTeO6", "space_group": "P-31c", "property": "electric field gradients and quadrupole couplings", "method": {"name": "r²SCAN", "program": "dft", "known_error": "In our tests on 74 crystals, 83 quadrupole couplings of various elements lay typically 10% from the measured ones, and within 25% four times in five, though small ones can be far off."}, "notes": ["The gradients are for atoms at rest. Vzz is the tensor's principal value of largest size. A coupling is the size of eQVzz/h, for the isotope's tabulated quadrupole moment Q (Stone, IAEA, INDC(NDS)-0833, 2021).", "Spin–orbit coupling is left out, which can move the gradients at and beside Te. In our tests it moved some heavy elements' by next to nothing, and Bi's in Bi₂Se₃ by over half."], "caution": "Some of these results are doubtful; see the notes after them.", "values": {"sites": {"Sr": {"Vzz_1e21_V_per_m2": -0.62, "asymmetry": 0.0, "isotope": "87Sr", "quadrupole_coupling_size_MHz": 4.54, "highest_NQR_line_MHz": 0.756}, "Nb": {"Vzz_1e21_V_per_m2": 0.2, "asymmetry": 0.0, "Vzz_axis": "along c", "isotope": "93Nb", "quadrupole_coupling_size_MHz": 1.52, "highest_NQR_line_MHz": 0.253}, "Te": {"Vzz_1e21_V_per_m2": 0.76, "asymmetry": 0.0}, "O": {"Vzz_1e21_V_per_m2": 7.97, "asymmetry": 0.23, "isotope": "17O", "quadrupole_coupling_size_MHz": 4.93, "highest_NQR_line_MHz": 1.46}}}, "structure": {"cell": {"a": 5.398, "c": 10.571}, "sites": [["Sr", "2b", 0, 0, 0], ["Nb", "2c", "1/3", "2/3", 0.25], ["Te", "2d", "2/3", "1/3", 0.25], ["O", "12i", 0.001, 0.3852, 0.1448]], "relaxed_in": "r²SCAN", "starting_structure": "a calculated one from the Alexandria database"}, "ground_state": {"method": "r²SCAN", "program": "dft", "energy_above_hull_meV_per_atom": 132, "magnetic_order": "none"}, "notes_on_the_results": {"notes": ["By Löwdin's projections, Nb's d orbitals hold 3.06 electrons, and dxy + dx²−y² − (dxz + dyz)/2 − dz² is −0.07, with z along the axis of Vzz. These counts move charge from anions to cations, so they compare only between sites with like neighbours, and to about 0.03 electron. A positive imbalance makes Vzz more positive, but uneven p orbitals, which aren't counted, often outweigh it.", "At Sr, Te and O, a coarser mesh of k-points may change the gradient by up to a quarter, or by 0.04 × 10²¹ V/m² where it is small.", "The remaining notes are on the crystal's structure and ground state.", "By the formula's charges, its Te has a partly filled s shell, so in the real crystal those ions may split into two valences and open a gap. In our tests BaBiO₃, SrBiO₃ and BiO₂ were metals with one Bi site, but had gaps in lower forms with two."]}, "run_times": {"this_property": ["r²SCAN single point with electric field gradients, 2 runs (18 atoms): 8 s (405 k-points) and 13 s (726 k-points) on 16 vCPUs (AMD EPYC).", "r²SCAN single point (18 atoms, 405 k-points): 11 s on 16 vCPUs (AMD EPYC).", "Together these used 8.5 vCPU-minutes."]}}